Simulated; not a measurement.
{"formula": "Zr3Mn2Au", "space_group": "P4/mmm", "property": "relaxed structure and formation energy", "method": {"name": "r²SCAN", "program": "our DFT code", "known_error": "On magnetic metals in our tests, it missed measured formation enthalpies by 0.08 eV per atom and volumes by 2% on average. Its competing phases and elements may have used any of our builds. Put on one zero, their energies agreed within 0.13 meV per atom in nine of ten, but about one magnetic run in fifty ended in another state."}, "notes": ["A learned potential took the relaxation's first steps, and DFT finished it. No distortion of lower symmetry was looked for, except any that an order of spins or orbitals brings, so the crystal may be unstable against one.", "The values with spin–orbit coupling rest on a further run, with no atom moved and the spins started along c. All the others leave it out. In our tests on six compounds, our DFT code and VASP differed by 0.01 eV per atom on average in the coupling's effect on the formation energy.", "The hull is built from a list of measured and predicted phases of these elements, in the same method. Most of those were relaxed by a learned potential and then loosely by DFT, which in a few left the potential's cell as it was.", "In our tests the cohesive energies of 22 transition metals missed by 0.4 eV per atom on average, and a compound carries its elements' errors in proportion.", "The states at the Fermi level are averaged over about 0.1 eV.", "A label such as Zr1 counts that element's sites, in the structure's order.", "The formation energy is relative to ω-Zr (lower in r²SCAN than its usual form), antiferromagnetic δ-Mn (lower in r²SCAN than its usual form) and fcc Au.", "Our list of phases has no other structure of this formula, so none was compared.", "r²SCAN can give a metal moments that are too large, or that the real one lacks, and can choose the wrong order.", "r²SCAN's large moments on Mn made several metals' volumes over 5% too large in our tests."], "caution": "Some of these results are doubtful; see the notes after them.", "values": {"formation_energy_eV_per_atom": -0.215, "energy_above_hull_meV_per_atom": 96, "cohesive_energy_eV_per_atom": 4.71, "band_gap_eV": 0.0, "states_at_fermi_level_per_eV_per_atom": 0.7, "unenhanced_sommerfeld_coefficient_mJ_per_K2_per_mol_of_atoms": 1.65, "density_g_per_cm3": 8.34, "volume_Å3_per_atom": 19.27, "magnetic_order": "ferrimagnetic", "kind_of_order_is_decided_in_this_method": true, "net_moment_μB_per_formula_unit": 4.75, "formation_energy_with_spin_orbit_eV_per_atom": -0.226, "band_gap_with_spin_orbit_eV": 0.0, "states_at_fermi_level_with_spin_orbit_per_eV_per_atom": 0.7, "dimensions_of_bonding": 3, "is_polar": false, "nearest_neighbours_Å": {"Zr–Mn": 2.93, "Zr–Au": 3.0}, "neighbours": {"Zr1": "8 Mn at 2.95 Å and 4 Zr at 3.14 Å [cuboctahedron]", "Zr2": "4 Mn at 2.93 Å, 4 Au at 3.00 Å and 4 Zr at 3.14 Å [cuboctahedron]", "Mn": "8 Zr (4 at 2.93 and 4 at 2.95 Å) and 4 Mn at 3.14 Å [cuboctahedron]", "Au": "8 Zr at 3.00 Å and 4 Au at 3.14 Å [cuboctahedron]"}, "shortest_distances_of_other_pairs_Å": {"Mn–Au": 3.91}, "lowest_mixture_of_other_formulas": [{"formula": "Zr2Au", "space_group": "I4/mmm", "share_of_atoms": 0.5, "formation_energy_eV_per_atom": -0.452, "structure_is_from": "the Materials Project"}, {"formula": "ZrMn2", "space_group": "P6_3/mmc", "share_of_atoms": 0.5, "formation_energy_eV_per_atom": -0.171, "structure_is_from": "the Materials Project"}], "energy_above_that_mixture_meV_per_atom": 96}, "structure": {"cell": {"a": 3.145, "c": 11.689}, "sites": [["Zr", "1a", 0, 0, 0], ["Zr", "2g", 0, 0, 0.328], ["Mn", "2h", 0.5, 0.5, 0.1654], ["Au", "1d", 0.5, 0.5, 0.5]], "relaxed_in": "r²SCAN", "before_relaxation": {"source": "a guess, made by putting other elements into a known structure and scaling its cell", "space_group": "P4/mmm", "cell": {"a": 3.258, "c": 9.799}, "sites": [["Zr", "1a", 0, 0, 0], ["Zr", "2g", 0, 0, 0.3174], ["Mn", "2h", 0.5, 0.5, 0.1666], ["Au", "1d", 0.5, 0.5, 0.5]]}}, "notes_on_the_results": {"notes": ["The crystal's relaxation moved far from the starting structure."]}, "run_times": {"relaxation_and_ground_state": ["The learned potential PET-OMat, first guess at the structure, which DFT may not use (6 atoms): 10 s on 4 vCPUs (AMD EPYC).", "Our DFT code, r²SCAN single point, 5 runs (6 atoms, spin-polarised): from 13 s (100 k-points) to 28 s (400 k-points, light settings) on 4 vCPUs (AMD EPYC), summing to 1.8 min.", "Our DFT code, r²SCAN relaxation, 6 runs (spin-polarised): from 12 s (6 atoms, 324 k-points, 4 steps) to 41 s (12 atoms, 484 k-points, 5 steps) on 16 vCPUs (AMD EPYC), summing to 2.5 min.", "Our DFT code, r²SCAN single point, 18 runs (spin-polarised): from 11 s (6 atoms, 256 k-points, light settings) to 30 s (12 atoms, 192 k-points, light settings) on 4 vCPUs (AMD EPYC), summing to 6.4 min.", "Our DFT code, r²SCAN single point, 3 runs (spin-polarised): from 21 s to 27 s (both of those: 12 atoms, 484 k-points) on 16 vCPUs (AMD EPYC), summing to 75 s.", "Our DFT code, r²SCAN single point with band energies (6 atoms, 968 k-points, bands at 196 k-points, spin-polarised): 14 s on 16 vCPUs (AMD EPYC).", "Our DFT code, r²SCAN single point with density of states (6 atoms, 243 k-points, 1,944-point k-mesh for the density of states, spin-polarised): 9 s on 16 vCPUs (AMD EPYC).", "Our DFT code, r²SCAN+SOC single point with density of states (6 atoms, 243 k-points, 1,944-point k-mesh for the density of states): 26 s on 16 vCPUs (AMD EPYC).", "Together these used 1.8 vCPU-hours."]}}